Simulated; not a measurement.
{"material": "amorphous Nb₀.₆Be₀.₄O₁.₆₃N₀.₁₈ on GaN", "family": "amorphous insulators on GaN and silicon carbide", "design": {"channel": "GaN", "host": "Nb", "guest": "Be", "share": 0.4, "nitrogen": 0.1}, "what": "one periodic stack of amorphous Nb₀.₆Be₀.₄O₁.₆₃N₀.₁₈ and GaN(0001), with two interfaces", "formula": "Be16Ga120Nb24H18N128O73", "method": "Quenched from the melt with the learned potential PET-MAD, and partly relaxed in r²SCAN with the channel's inner planes held. The barriers use this stack's line-up, HSE06 edges for the channel, and dielectric-dependent PBE0 edges for the vibrating glass. The channel is two mirrored halves, whose backs are capped with hydrogen and face each other across a gap.", "check_against_measurements": {"summary": "Barriers for holes were compared with 18 photoemission values from three groups, mostly of simple oxides on GaN. A change of insulator within one group's values was 0.63 eV off, against 1.03 eV for predicting no change, but among the metal oxides alone it was hardly better than predicting no change. Barriers for electrons failed the same check (1.6 eV off, no better than no change), and oxynitrides, the interface's own dipole and the other properties are unchecked.", "properties": {"barrier for holes": {"bar": "missed, with an error in a change of 0.63 eV, where 0.5 was allowed and predicting no change gives 1.03", "least_change_taken_as_resolved": "0.65 eV"}}, "failed": {"barrier for electrons": "an error in a change of 1.63 eV, against a bar of 0.50 and 1.60 for predicting no change"}}, "known_limit": "Against 12 measured cases on GaN and SiC, ten of this method's conduction edges were within about 0.8 eV, as often high as low. MgO's was about 3 eV too low, and that of an oxide of Al and Ti 1.5 eV too high. So a change in the barrier for electrons between insulators was no better than predicting none.", "caveats": ["By our own rule, a cell is partly crystallised if its cations' strongest Bragg peak is over half a perfect crystal's. Glassy ones have 0.15 to 0.4 of it, and some lie between.", "The hybrid's gaps of these glasses can miss those of real films by about 2 eV either way. Silica's is 9.9 eV against a measured 8.9 (Afanas'ev and Stesmans, 2000), and MgO's barriers on GaN are 2.3 eV for holes and 0.1 for electrons, against a measured 1.2 and 2.8 (Supardan and colleagues, 2019)."], "quench_ps": 14.1, "partly_crystallised": false, "strongest_bragg_peak_of_the_cations": 0.195, "barriers_ev": {"electrons": 1.184, "holes": 0.4}, "r2scan_gap_at_one_k_point_ev": 1.869, "largest_force_left_ev_angstrom": 0.051, "structure_from_learned_potential": {"lattice_angstrom": [[9.567, 5.524, 0.0], [-9.567, 5.524, 0.0], [0.0, 0.0, 45.944]], "sites_fractional": [["Ga", 0.0041, 0.5015, 0.611], ["Ga", 0.1663, 0.8346, 0.6078], ["Ga", 0.001, 0.0024, 0.6115], ["Ga", 0.1684, 0.3322, 0.6113], ["Ga", 0.3368, 0.6719, 0.6079], ["Ga", 0.3394, 0.1632, 0.6142], ["Ga", 0.5013, 0.5008, 0.6041], ["Ga", 0.6705, 0.8411, 0.6143], ["Ga", 0.51, 0.0071, 0.6102], ["Ga", 0.67, 0.3375, 0.6115], ["Ga", 0.8367, 0.6668, 0.6097], ["Ga", 0.8418, 0.1711, 0.6067], ["N", 0.1675, 0.668, 0.5957], ["N", 0.3403, 0.0017, 0.5967], ["N", 0.1733, 0.1668, 0.5987], ["N", 0.3344, 0.5, 0.5962], ["N", 0.5059, 0.8375, 0.597], ["N", 0.5002, 0.3326, 0.5975], ["N", 0.6682, 0.671, 0.5986], ["N", 0.8343, 0.9976, 0.596], ["N", 0.6744, 0.1763, 0.5956], ["N", 0.8363, 0.5007, 0.5965], ["N", 0.9975, 0.8354, 0.5956], ["N", 0.0088, 0.3392, 0.5955], ["Ga", 0.1658, 0.6665, 0.5536], ["Ga", 0.3348, 0.0008, 0.5543], ["Ga", 0.1677, 0.1662, 0.5552], ["Ga", 0.3317, 0.4992, 0.5532], ["Ga", 0.5019, 0.8348, 0.5543], ["Ga", 0.4996, 0.3309, 0.5539], ["Ga", 0.6686, 0.6696, 0.5541], ["Ga", 0.8335, 0.9986, 0.554], ["Ga", 0.6676, 0.1682, 0.5536], ["Ga", 0.8339, 0.4996, 0.5542], ["Ga", 0.9995, 0.8342, 0.5537], ["Ga", 0.0015, 0.3347, 0.5536], ["N", 0.0, 0.5, 0.5402], ["N", 0.1667, 0.8333, 0.5402], ["N", 0.0, 0.0, 0.5402], ["N", 0.1667, 0.3333, 0.5402], ["N", 0.3333, 0.6667, 0.5402], ["N", 0.3333, 0.1667, 0.5402], ["N", 0.5, 0.5, 0.5402], ["N", 0.6667, 0.8333, 0.5402], ["N", 0.5, 0.0, 0.5402], ["N", 0.6667, 0.3333, 0.5402], ["N", 0.8333, 0.6667, 0.5402], ["N", 0.8333, 0.1667, 0.5402], ["Ga", 0.0, 0.5, 0.4976], ["Ga", 0.1667, 0.8333, 0.4976], ["Ga", 0.0, 0.0, 0.4976], ["Ga", 0.1667, 0.3333, 0.4976], ["Ga", 0.3333, 0.6667, 0.4976], ["Ga", 0.3333, 0.1667, 0.4976], ["Ga", 0.5, 0.5, 0.4976], ["Ga", 0.6667, 0.8333, 0.4976], ["Ga", 0.5, 0.0, 0.4976], ["Ga", 0.6667, 0.3333, 0.4976], ["Ga", 0.8333, 0.6667, 0.4976], ["Ga", 0.8333, 0.1667, 0.4976], ["N", 0.1667, 0.6667, 0.4837], ["N", 0.3333, 1.0, 0.4837], ["N", 0.1667, 0.1667, 0.4837], ["N", 0.3333, 0.5, 0.4837], ["N", 0.5, 0.8333, 0.4837], ["N", 0.5, 0.3333, 0.4837], ["N", 0.6667, 0.6667, 0.4837], ["N", 0.8333, 1.0, 0.4837], ["N", 0.6667, 0.1667, 0.4837], ["N", 0.8333, 0.5, 0.4837], ["N", 0.0, 0.8333, 0.4837], ["N", 1.0, 0.3333, 0.4837], ["Ga", 0.1667, 0.6667, 0.4411], ["Ga", 0.3333, 1.0, 0.4411], ["Ga", 0.1667, 0.1667, 0.4411], ["Ga", 0.3333, 0.5, 0.4411], ["Ga", 0.5, 0.8333, 0.4411], ["Ga", 0.5, 0.3333, 0.4411], ["Ga", 0.6667, 0.6667, 0.4411], ["Ga", 0.8333, 1.0, 0.4411], ["Ga", 0.6667, 0.1667, 0.4411], ["Ga", 0.8333, 0.5, 0.4411], ["Ga", 0.0, 0.8333, 0.4411], ["Ga", 1.0, 0.3333, 0.4411], ["N", 0.0, 0.5, 0.4272], ["N", 0.1667, 0.8333, 0.4272], ["N", 0.0, 0.0, 0.4272], ["N", 0.1667, 0.3333, 0.4272], ["N", 0.3333, 0.6667, 0.4272], ["N", 0.3333, 0.1667, 0.4272], ["N", 0.5, 0.5, 0.4272], ["N", 0.6667, 0.8333, 0.4272], ["N", 0.5, 0.0, 0.4272], ["N", 0.6667, 0.3333, 0.4272], ["N", 0.8333, 0.6667, 0.4272], ["N", 0.8333, 0.1667, 0.4272], ["Ga", 0.0, 0.5, 0.3846], ["Ga", 0.1667, 0.8333, 0.3846], ["Ga", 0.0, 0.0, 0.3846], ["Ga", 0.1667, 0.3333, 0.3846], ["Ga", 0.3333, 0.6667, 0.3846], ["Ga", 0.3333, 0.1667, 0.3846], ["Ga", 0.5, 0.5, 0.3846], ["Ga", 0.6667, 0.8333, 0.3846], ["Ga", 0.5, 0.0, 0.3846], ["Ga", 0.6667, 0.3333, 0.3846], ["Ga", 0.8333, 0.6667, 0.3846], ["Ga", 0.8333, 0.1667, 0.3846], ["N", 0.1667, 0.6667, 0.3706], ["N", 0.3333, 1.0, 0.3706], ["N", 0.1667, 0.1667, 0.3706], ["N", 0.3333, 0.5, 0.3706], ["N", 0.5, 0.8333, 0.3706], ["N", 0.5, 0.3333, 0.3706], ["N", 0.6667, 0.6667, 0.3706], ["N", 0.8333, 1.0, 0.3706], ["N", 0.6667, 0.1667, 0.3706], ["N", 0.8333, 0.5, 0.3706], ["N", 0.0, 0.8333, 0.3706], ["N", 1.0, 0.3333, 0.3706], ["H", 0.3333, 1.0, 0.3484], ["H", 0.1667, 0.1667, 0.3484], ["H", 0.3333, 0.5, 0.3484], ["H", 0.5, 0.8333, 0.3484], ["H", 0.6667, 0.6667, 0.3484], ["H", 0.6667, 0.1667, 0.3484], ["H", 0.8333, 0.5, 0.3484], ["H", 0.0, 0.8333, 0.3484], ["H", 1.0, 0.3333, 0.3484], ["Ga", 0.0001, 0.5013, 0.0001], ["Ga", 0.1655, 0.8377, 0.9979], ["Ga", 0.9975, 0.0009, 0.9987], ["Ga", 0.1661, 0.3379, 0.9994], ["Ga", 0.3378, 0.6693, 0.0009], ["Ga", 0.3384, 0.1673, 0.9984], ["Ga", 0.5021, 0.508, 0.9996], ["Ga", 0.6711, 0.8355, 0.0065], ["Ga", 0.497, 0.9964, 0.0002], ["Ga", 0.6635, 0.3308, 0.0], ["Ga", 0.831, 0.6685, 0.0019], ["Ga", 0.8333, 0.1651, 0.9993], ["N", 0.1682, 0.6705, 0.0129], ["N", 0.3316, 0.0001, 0.0143], ["N", 0.1688, 0.1688, 0.011], ["N", 0.3327, 0.5008, 0.0142], ["N", 0.5015, 0.8352, 0.0157], ["N", 0.5005, 0.3382, 0.0128], ["N", 0.6671, 0.6654, 0.0166], ["N", 0.8399, 0.0061, 0.0158], ["N", 0.6654, 0.1655, 0.013], ["N", 0.8307, 0.4983, 0.0141], ["N", 0.9998, 0.8361, 0.0134], ["N", 0.9978, 0.3332, 0.0139], ["Ga", 0.1669, 0.6677, 0.0559], ["Ga", 0.3328, 0.9998, 0.0562], ["Ga", 0.1673, 0.167, 0.0553], ["Ga", 0.3334, 0.5001, 0.0565], ["Ga", 0.4993, 0.8338, 0.0575], ["Ga", 0.5, 0.3342, 0.0559], ["Ga", 0.6665, 0.6652, 0.0579], ["Ga", 0.8358, 0.0022, 0.0574], ["Ga", 0.6667, 0.1663, 0.0561], ["Ga", 0.8329, 0.4992, 0.0565], ["Ga", 0.0007, 0.8342, 0.0562], ["Ga", 0.9996, 0.3331, 0.0562], ["N", 0.0, 0.5, 0.0705], ["N", 0.1667, 0.8333, 0.0705], ["N", 0.0, 0.0, 0.0705], ["N", 0.1667, 0.3333, 0.0705], ["N", 0.3333, 0.6667, 0.0705], ["N", 0.3333, 0.1667, 0.0705], ["N", 0.5, 0.5, 0.0705], ["N", 0.6667, 0.8333, 0.0705], ["N", 0.5, 0.0, 0.0705], ["N", 0.6667, 0.3333, 0.0705], ["N", 0.8333, 0.6667, 0.0705], ["N", 0.8333, 0.1667, 0.0705], ["Ga", 0.0, 0.5, 0.1131], ["Ga", 0.1667, 0.8333, 0.1131], ["Ga", 0.0, 0.0, 0.1131], ["Ga", 0.1667, 0.3333, 0.1131], ["Ga", 0.3333, 0.6667, 0.1131], ["Ga", 0.3333, 0.1667, 0.1131], ["Ga", 0.5, 0.5, 0.1131], ["Ga", 0.6667, 0.8333, 0.1131], ["Ga", 0.5, 0.0, 0.1131], ["Ga", 0.6667, 0.3333, 0.1131], ["Ga", 0.8333, 0.6667, 0.1131], ["Ga", 0.8333, 0.1667, 0.1131], ["N", 0.1667, 0.6667, 0.127], ["N", 0.3333, 1.0, 0.127], ["N", 0.1667, 0.1667, 0.127], ["N", 0.3333, 0.5, 0.127], ["N", 0.5, 0.8333, 0.127], ["N", 0.5, 0.3333, 0.127], ["N", 0.6667, 0.6667, 0.127], ["N", 0.8333, 1.0, 0.127], ["N", 0.6667, 0.1667, 0.127], ["N", 0.8333, 0.5, 0.127], ["N", 0.0, 0.8333, 0.127], ["N", 1.0, 0.3333, 0.127], ["Ga", 0.1667, 0.6667, 0.1696], ["Ga", 0.3333, 1.0, 0.1696], ["Ga", 0.1667, 0.1667, 0.1696], ["Ga", 0.3333, 0.5, 0.1696], ["Ga", 0.5, 0.8333, 0.1696], ["Ga", 0.5, 0.3333, 0.1696], ["Ga", 0.6667, 0.6667, 0.1696], ["Ga", 0.8333, 1.0, 0.1696], ["Ga", 0.6667, 0.1667, 0.1696], ["Ga", 0.8333, 0.5, 0.1696], ["Ga", 0.0, 0.8333, 0.1696], ["Ga", 1.0, 0.3333, 0.1696], ["N", 0.0, 0.5, 0.1835], ["N", 0.1667, 0.8333, 0.1835], ["N", 0.0, 0.0, 0.1835], ["N", 0.1667, 0.3333, 0.1835], ["N", 0.3333, 0.6667, 0.1835], ["N", 0.3333, 0.1667, 0.1835], ["N", 0.5, 0.5, 0.1835], ["N", 0.6667, 0.8333, 0.1835], ["N", 0.5, 0.0, 0.1835], ["N", 0.6667, 0.3333, 0.1835], ["N", 0.8333, 0.6667, 0.1835], ["N", 0.8333, 0.1667, 0.1835], ["Ga", 0.0, 0.5, 0.2261], ["Ga", 0.1667, 0.8333, 0.2261], ["Ga", 0.0, 0.0, 0.2261], ["Ga", 0.1667, 0.3333, 0.2261], ["Ga", 0.3333, 0.6667, 0.2261], ["Ga", 0.3333, 0.1667, 0.2261], ["Ga", 0.5, 0.5, 0.2261], ["Ga", 0.6667, 0.8333, 0.2261], ["Ga", 0.5, 0.0, 0.2261], ["Ga", 0.6667, 0.3333, 0.2261], ["Ga", 0.8333, 0.6667, 0.2261], ["Ga", 0.8333, 0.1667, 0.2261], ["N", 0.1667, 0.6667, 0.24], ["N", 0.3333, 1.0, 0.24], ["N", 0.1667, 0.1667, 0.24], ["N", 0.3333, 0.5, 0.24], ["N", 0.5, 0.8333, 0.24], ["N", 0.5, 0.3333, 0.24], ["N", 0.6667, 0.6667, 0.24], ["N", 0.8333, 1.0, 0.24], ["N", 0.6667, 0.1667, 0.24], ["N", 0.8333, 0.5, 0.24], ["N", 0.0, 0.8333, 0.24], ["N", 1.0, 0.3333, 0.24], ["H", 0.3333, 1.0, 0.2623], ["H", 0.1667, 0.1667, 0.2623], ["H", 0.3333, 0.5, 0.2623], ["H", 0.5, 0.8333, 0.2623], ["H", 0.6667, 0.6667, 0.2623], ["H", 0.6667, 0.1667, 0.2623], ["H", 0.8333, 0.5, 0.2623], ["H", 0.0, 0.8333, 0.2623], ["H", 1.0, 0.3333, 0.2623], ["O", 0.3786, 0.1451, 0.6528], ["O", 0.4764, 0.9392, 0.7498], ["O", 0.3163, 0.1962, 0.8523], ["O", 0.2735, 0.2399, 0.7989], ["O", 0.8299, 0.1282, 0.9601], ["O", 0.9748, 0.1263, 0.7966], ["Be", 0.2769, 0.9815, 0.6651], ["O", 0.4825, 0.3737, 0.6918], ["N", 0.9815, 0.499, 0.959], ["O", 0.4686, 0.2388, 0.902], ["Be", 0.5079, 0.266, 0.6737], ["O", 0.7729, 0.2213, 0.8041], ["Nb", 0.085, 0.9435, 0.9307], ["O", 0.2682, 0.8956, 0.8498], ["O", 0.8075, 0.6911, 0.7922], ["Be", 0.1031, 0.6528, 0.7679], ["Be", 0.6011, 0.9016, 0.7419], ["O", 0.5887, 0.0526, 0.6469], ["Be", 0.0214, 0.0186, 0.7963], ["Nb", 0.9554, 0.7357, 0.8165], ["Nb", 0.4146, 0.3913, 0.8241], ["O", 0.0644, 0.3496, 0.6994], ["O", 0.9399, 0.3086, 0.9158], ["O", 0.9386, 0.8626, 0.7101], ["O", 0.6023, 0.9728, 0.8699], ["O", 0.7814, 0.4412, 0.7126], ["O", 0.1705, 0.9691, 0.69], ["O", 0.5987, 0.6719, 0.695], ["O", 0.7445, 0.0011, 0.7574], ["Nb", 0.1176, 0.9398, 0.7328], ["O", 0.2926, 0.9773, 0.7901], ["O", 0.7202, 0.9224, 0.9201], ["O", 0.8509, 0.6609, 0.65], ["O", 0.382, 0.1688, 0.9596], ["O", 0.1605, 0.379, 0.9605], ["O", 0.7981, 0.2695, 0.6831], ["Nb", 0.5587, 0.7301, 0.9397], ["Be", 0.8101, 0.9794, 0.9492], ["Be", 0.9075, 0.6713, 0.8865], ["O", 0.5053, 0.8572, 0.8091], ["O", 0.5613, 0.6359, 0.9056], ["O", 0.3255, 0.0323, 0.734], ["Be", 0.6391, 0.9831, 0.9036], ["O", 0.4712, 0.9791, 0.9606], ["Nb", 0.7365, 0.0829, 0.671], ["O", 0.5166, 0.1859, 0.771], ["O", 0.5608, 0.1851, 0.6999], ["O", 0.4521, 0.7829, 0.9118], ["Nb", 0.8453, 0.4817, 0.6734], ["Nb", 0.0563, 0.1842, 0.6845], ["O", 0.0583, 0.6698, 0.7993], ["Be", 0.0597, 0.6472, 0.7198], ["Nb", 0.4946, 0.5098, 0.7166], ["Nb", 0.3078, 0.8195, 0.9364], ["O", 0.3732, 0.7045, 0.9611], ["N", 0.0066, 0.4932, 0.6526], ["Be", 0.7193, 0.5642, 0.7712], ["N", 0.3148, 0.4141, 0.7469], ["Be", 0.7228, 0.2753, 0.713], ["O", 0.194, 0.0918, 0.9068], ["N", 0.1687, 0.8603, 0.9561], ["Be", 0.4024, 0.0272, 0.7649], ["Nb", 0.4303, 0.6949, 0.7838], ["O", 0.8412, 0.5346, 0.9046], ["Be", 0.6166, 0.8065, 0.6839], ["Nb", 0.5004, 0.1507, 0.932], ["Nb", 0.4623, 0.9157, 0.8444], ["Nb", 0.3991, 0.6094, 0.8836], ["Nb", 0.8256, 0.5047, 0.9434], ["N", 0.4311, 0.5471, 0.8014], ["O", 0.1696, 0.6528, 0.9193], ["O", 0.786, 0.2588, 0.7432], ["O", 0.3257, 0.649, 0.6472], ["O", 0.4206, 0.4846, 0.8598], ["O", 0.1541, 0.1719, 0.7154], ["O", 0.2412, 0.476, 0.902], ["O", 0.9785, 0.6629, 0.6927], ["O", 0.8201, 0.6506, 0.9616], ["O", 0.3686, 0.9724, 0.911], ["Be", 0.8453, 0.4267, 0.7462], ["O", 0.5158, 0.5695, 0.9619], ["O", 0.54, 0.7412, 0.7513], ["O", 0.1514, 0.8612, 0.6461], ["O", 0.6027, 0.9297, 0.7033], ["O", 0.879, 0.0724, 0.6973], ["O", 0.6652, 0.3716, 0.6516], ["O", 0.6829, 0.8737, 0.6539], ["O", 0.3522, 0.9035, 0.6803], ["O", 0.2448, 0.6317, 0.7665], ["O", 0.0603, 0.9409, 0.8201], ["O", 0.322, 0.5211, 0.7005], ["Nb", 0.1821, 0.4793, 0.7355], ["O", 0.9781, 0.809, 0.9046], ["Nb", 0.6438, 0.2899, 0.7975], ["Nb", 0.9894, 0.8329, 0.6733], ["N", 0.0815, 0.0231, 0.7637], ["O", 0.6672, 0.3267, 0.9572], ["O", 0.1758, 0.6219, 0.7047], ["O", 0.6607, 0.1281, 0.9179], ["O", 0.7037, 0.8437, 0.9677], ["Nb", 0.2827, 0.0379, 0.8267], ["Be", 0.8085, 0.1909, 0.9317], ["Be", 0.3243, 0.1825, 0.8867], ["O", 0.3649, 0.7148, 0.856], ["O", 0.8876, 0.1597, 0.645], ["O", 0.767, 0.45, 0.7736], ["O", 0.489, 0.0964, 0.8289], ["N", 0.0515, 0.3082, 0.7571], ["N", 0.581, 0.3941, 0.8196], ["Nb", 0.0986, 0.4509, 0.9316], ["O", 0.9743, 0.9894, 0.9567], ["O", 0.1064, 0.7714, 0.744], ["Nb", 0.1878, 0.5222, 0.6715], ["O", 0.9038, 0.6674, 0.8532], ["Nb", 0.1746, 0.2358, 0.7628], ["Nb", 0.4539, 0.9981, 0.7109], ["Nb", 0.8536, 0.1703, 0.773], ["O", 0.6151, 0.5336, 0.7467], ["O", 0.175, 0.3406, 0.6519], ["O", 0.0083, 0.5252, 0.7451], ["O", 0.0036, 0.0009, 0.6527]]}, "structure_after_r2scan": {"lattice_angstrom": [[9.567, 5.524, 0.0], [-9.567, 5.524, 0.0], [0.0, 0.0, 45.944]], "sites_fractional": [["Ga", 0.001, 0.498, 0.6118], ["Ga", 0.1633, 0.8311, 0.6081], ["Ga", 0.998, 0.9985, 0.6119], ["Ga", 0.1661, 0.3291, 0.6116], ["Ga", 0.3337, 0.6683, 0.6085], ["Ga", 0.3358, 0.1593, 0.6146], ["Ga", 0.4995, 0.4986, 0.6048], ["Ga", 0.6681, 0.8382, 0.614], ["Ga", 0.5067, 0.0036, 0.6102], ["Ga", 0.6668, 0.3343, 0.6118], ["Ga", 0.8342, 0.6636, 0.6099], ["Ga", 0.8394, 0.1683, 0.6073], ["N", 0.1649, 0.6647, 0.596], ["N", 0.3373, 0.9986, 0.5968], ["N", 0.1704, 0.1635, 0.5987], ["N", 0.3324, 0.4972, 0.5963], ["N", 0.5028, 0.834, 0.597], ["N", 0.4974, 0.3296, 0.5977], ["N", 0.6664, 0.6684, 0.5983], ["N", 0.8326, 0.9957, 0.596], ["N", 0.6723, 0.1733, 0.5959], ["N", 0.8335, 0.4975, 0.5966], ["N", 0.9952, 0.8327, 0.5956], ["N", 0.0064, 0.3362, 0.5957], ["Ga", 0.1655, 0.666, 0.5539], ["Ga", 0.3343, 0.0003, 0.5545], ["Ga", 0.1673, 0.1658, 0.5554], ["Ga", 0.3315, 0.499, 0.5535], ["Ga", 0.5013, 0.8342, 0.5545], ["Ga", 0.4993, 0.3306, 0.5542], ["Ga", 0.6684, 0.6693, 0.5543], ["Ga", 0.8334, 0.9985, 0.5542], ["Ga", 0.6675, 0.168, 0.5539], ["Ga", 0.8337, 0.4992, 0.5544], ["Ga", 0.9991, 0.8339, 0.5539], ["Ga", 0.0013, 0.3345, 0.5539], ["N", 0.0, 0.5, 0.5402], ["N", 0.1667, 0.8333, 0.5402], ["N", 0.0, 0.0, 0.5402], ["N", 0.1667, 0.3333, 0.5402], ["N", 0.3333, 0.6667, 0.5402], ["N", 0.3333, 0.1667, 0.5402], ["N", 0.5, 0.5, 0.5402], ["N", 0.6667, 0.8333, 0.5402], ["N", 0.5, 0.0, 0.5402], ["N", 0.6667, 0.3333, 0.5402], ["N", 0.8333, 0.6667, 0.5402], ["N", 0.8333, 0.1667, 0.5402], ["Ga", 0.0, 0.5, 0.4976], ["Ga", 0.1667, 0.8333, 0.4976], ["Ga", 0.0, 0.0, 0.4976], ["Ga", 0.1667, 0.3333, 0.4976], ["Ga", 0.3333, 0.6667, 0.4976], ["Ga", 0.3333, 0.1667, 0.4976], ["Ga", 0.5, 0.5, 0.4976], ["Ga", 0.6667, 0.8333, 0.4976], ["Ga", 0.5, 0.0, 0.4976], ["Ga", 0.6667, 0.3333, 0.4976], ["Ga", 0.8333, 0.6667, 0.4976], ["Ga", 0.8333, 0.1667, 0.4976], ["N", 0.1667, 0.6667, 0.4837], ["N", 0.3333, 1.0, 0.4837], ["N", 0.1667, 0.1667, 0.4837], ["N", 0.3333, 0.5, 0.4837], ["N", 0.5, 0.8333, 0.4837], ["N", 0.5, 0.3333, 0.4837], ["N", 0.6667, 0.6667, 0.4837], ["N", 0.8333, 1.0, 0.4837], ["N", 0.6667, 0.1667, 0.4837], ["N", 0.8333, 0.5, 0.4837], ["N", 0.0, 0.8333, 0.4837], ["N", 1.0, 0.3333, 0.4837], ["Ga", 0.1667, 0.6667, 0.4411], ["Ga", 0.3333, 1.0, 0.4411], ["Ga", 0.1667, 0.1667, 0.4411], ["Ga", 0.3333, 0.5, 0.4411], ["Ga", 0.5, 0.8333, 0.4411], ["Ga", 0.5, 0.3333, 0.4411], ["Ga", 0.6667, 0.6667, 0.4411], ["Ga", 0.8333, 1.0, 0.4411], ["Ga", 0.6667, 0.1667, 0.4411], ["Ga", 0.8333, 0.5, 0.4411], ["Ga", 0.0, 0.8333, 0.4411], ["Ga", 1.0, 0.3333, 0.4411], ["N", 0.0, 0.5, 0.4272], ["N", 0.1667, 0.8333, 0.4272], ["N", 0.0, 0.0, 0.4272], ["N", 0.1667, 0.3333, 0.4272], ["N", 0.3333, 0.6667, 0.4272], ["N", 0.3333, 0.1667, 0.4272], ["N", 0.5, 0.5, 0.4272], ["N", 0.6667, 0.8333, 0.4272], ["N", 0.5, 0.0, 0.4272], ["N", 0.6667, 0.3333, 0.4272], ["N", 0.8333, 0.6667, 0.4272], ["N", 0.8333, 0.1667, 0.4272], ["Ga", 0.0, 0.5, 0.3846], ["Ga", 0.1667, 0.8333, 0.3846], ["Ga", 0.0, 0.0, 0.3846], ["Ga", 0.1667, 0.3333, 0.3846], ["Ga", 0.3333, 0.6667, 0.3846], ["Ga", 0.3333, 0.1667, 0.3846], ["Ga", 0.5, 0.5, 0.3846], ["Ga", 0.6667, 0.8333, 0.3846], ["Ga", 0.5, 0.0, 0.3846], ["Ga", 0.6667, 0.3333, 0.3846], ["Ga", 0.8333, 0.6667, 0.3846], ["Ga", 0.8333, 0.1667, 0.3846], ["N", 0.1667, 0.6667, 0.3706], ["N", 0.3333, 1.0, 0.3706], ["N", 0.1667, 0.1667, 0.3706], ["N", 0.3333, 0.5, 0.3706], ["N", 0.5, 0.8333, 0.3706], ["N", 0.5, 0.3333, 0.3706], ["N", 0.6667, 0.6667, 0.3706], ["N", 0.8333, 1.0, 0.3706], ["N", 0.6667, 0.1667, 0.3706], ["N", 0.8333, 0.5, 0.3706], ["N", 0.0, 0.8333, 0.3706], ["N", 1.0, 0.3333, 0.3706], ["H", 0.3333, 1.0, 0.3484], ["H", 0.1667, 0.1667, 0.3484], ["H", 0.3333, 0.5, 0.3484], ["H", 0.5, 0.8333, 0.3484], ["H", 0.6667, 0.6667, 0.3484], ["H", 0.6667, 0.1667, 0.3484], ["H", 0.8333, 0.5, 0.3484], ["H", 0.0, 0.8333, 0.3484], ["H", 1.0, 0.3333, 0.3484], ["Ga", 0.9983, 0.4998, 0.0001], ["Ga", 0.1644, 0.8371, 0.9979], ["Ga", 0.9953, 0.9992, 0.9987], ["Ga", 0.1649, 0.3373, 0.9995], ["Ga", 0.3362, 0.669, 0.0012], ["Ga", 0.3377, 0.1669, 0.9983], ["Ga", 0.5009, 0.5081, 0.9992], ["Ga", 0.6684, 0.8344, 0.0062], ["Ga", 0.4951, 0.9956, 0.9999], ["Ga", 0.6622, 0.3299, 0.0], ["Ga", 0.8298, 0.6671, 0.0018], ["Ga", 0.8319, 0.1641, 0.9994], ["N", 0.1666, 0.6697, 0.0129], ["N", 0.3306, 0.9997, 0.0143], ["N", 0.1674, 0.1676, 0.011], ["N", 0.3319, 0.5005, 0.0142], ["N", 0.5, 0.835, 0.0159], ["N", 0.4997, 0.3384, 0.0128], ["N", 0.666, 0.6651, 0.0163], ["N", 0.8379, 0.0045, 0.0157], ["N", 0.6639, 0.1645, 0.0131], ["N", 0.8294, 0.4975, 0.0142], ["N", 0.9985, 0.8351, 0.0134], ["N", 0.9966, 0.3321, 0.014], ["Ga", 0.1666, 0.6677, 0.0558], ["Ga", 0.3327, 0.9997, 0.0562], ["Ga", 0.167, 0.1668, 0.0551], ["Ga", 0.3334, 0.5001, 0.0564], ["Ga", 0.4991, 0.8339, 0.0575], ["Ga", 0.4999, 0.3343, 0.0558], ["Ga", 0.6664, 0.6652, 0.0577], ["Ga", 0.8355, 0.002, 0.0573], ["Ga", 0.6664, 0.1661, 0.056], ["Ga", 0.8327, 0.4992, 0.0565], ["Ga", 0.0005, 0.8341, 0.0561], ["Ga", 0.9994, 0.333, 0.0562], ["N", 0.0, 0.5, 0.0705], ["N", 0.1667, 0.8333, 0.0705], ["N", 0.0, 0.0, 0.0705], ["N", 0.1667, 0.3333, 0.0705], ["N", 0.3333, 0.6667, 0.0705], ["N", 0.3333, 0.1667, 0.0705], ["N", 0.5, 0.5, 0.0705], ["N", 0.6667, 0.8333, 0.0705], ["N", 0.5, 0.0, 0.0705], ["N", 0.6667, 0.3333, 0.0705], ["N", 0.8333, 0.6667, 0.0705], ["N", 0.8333, 0.1667, 0.0705], ["Ga", 0.0, 0.5, 0.1131], ["Ga", 0.1667, 0.8333, 0.1131], ["Ga", 0.0, 0.0, 0.1131], ["Ga", 0.1667, 0.3333, 0.1131], ["Ga", 0.3333, 0.6667, 0.1131], ["Ga", 0.3333, 0.1667, 0.1131], ["Ga", 0.5, 0.5, 0.1131], ["Ga", 0.6667, 0.8333, 0.1131], ["Ga", 0.5, 0.0, 0.1131], ["Ga", 0.6667, 0.3333, 0.1131], ["Ga", 0.8333, 0.6667, 0.1131], ["Ga", 0.8333, 0.1667, 0.1131], ["N", 0.1667, 0.6667, 0.127], ["N", 0.3333, 1.0, 0.127], ["N", 0.1667, 0.1667, 0.127], ["N", 0.3333, 0.5, 0.127], ["N", 0.5, 0.8333, 0.127], ["N", 0.5, 0.3333, 0.127], ["N", 0.6667, 0.6667, 0.127], ["N", 0.8333, 1.0, 0.127], ["N", 0.6667, 0.1667, 0.127], ["N", 0.8333, 0.5, 0.127], ["N", 0.0, 0.8333, 0.127], ["N", 1.0, 0.3333, 0.127], ["Ga", 0.1667, 0.6667, 0.1696], ["Ga", 0.3333, 1.0, 0.1696], ["Ga", 0.1667, 0.1667, 0.1696], ["Ga", 0.3333, 0.5, 0.1696], ["Ga", 0.5, 0.8333, 0.1696], ["Ga", 0.5, 0.3333, 0.1696], ["Ga", 0.6667, 0.6667, 0.1696], ["Ga", 0.8333, 1.0, 0.1696], ["Ga", 0.6667, 0.1667, 0.1696], ["Ga", 0.8333, 0.5, 0.1696], ["Ga", 0.0, 0.8333, 0.1696], ["Ga", 1.0, 0.3333, 0.1696], ["N", 0.0, 0.5, 0.1835], ["N", 0.1667, 0.8333, 0.1835], ["N", 0.0, 0.0, 0.1835], ["N", 0.1667, 0.3333, 0.1835], ["N", 0.3333, 0.6667, 0.1835], ["N", 0.3333, 0.1667, 0.1835], ["N", 0.5, 0.5, 0.1835], ["N", 0.6667, 0.8333, 0.1835], ["N", 0.5, 0.0, 0.1835], ["N", 0.6667, 0.3333, 0.1835], ["N", 0.8333, 0.6667, 0.1835], ["N", 0.8333, 0.1667, 0.1835], ["Ga", 0.0, 0.5, 0.2261], ["Ga", 0.1667, 0.8333, 0.2261], ["Ga", 0.0, 0.0, 0.2261], ["Ga", 0.1667, 0.3333, 0.2261], ["Ga", 0.3333, 0.6667, 0.2261], ["Ga", 0.3333, 0.1667, 0.2261], ["Ga", 0.5, 0.5, 0.2261], ["Ga", 0.6667, 0.8333, 0.2261], ["Ga", 0.5, 0.0, 0.2261], ["Ga", 0.6667, 0.3333, 0.2261], ["Ga", 0.8333, 0.6667, 0.2261], ["Ga", 0.8333, 0.1667, 0.2261], ["N", 0.1667, 0.6667, 0.24], ["N", 0.3333, 1.0, 0.24], ["N", 0.1667, 0.1667, 0.24], ["N", 0.3333, 0.5, 0.24], ["N", 0.5, 0.8333, 0.24], ["N", 0.5, 0.3333, 0.24], ["N", 0.6667, 0.6667, 0.24], ["N", 0.8333, 1.0, 0.24], ["N", 0.6667, 0.1667, 0.24], ["N", 0.8333, 0.5, 0.24], ["N", 0.0, 0.8333, 0.24], ["N", 1.0, 0.3333, 0.24], ["H", 0.3333, 1.0, 0.2623], ["H", 0.1667, 0.1667, 0.2623], ["H", 0.3333, 0.5, 0.2623], ["H", 0.5, 0.8333, 0.2623], ["H", 0.6667, 0.6667, 0.2623], ["H", 0.6667, 0.1667, 0.2623], ["H", 0.8333, 0.5, 0.2623], ["H", 0.0, 0.8333, 0.2623], ["H", 1.0, 0.3333, 0.2623], ["O", 0.3675, 0.1356, 0.6534], ["O", 0.4638, 0.9159, 0.7495], ["O", 0.3033, 0.1641, 0.8518], ["O", 0.2537, 0.2333, 0.7993], ["O", 0.8255, 0.1255, 0.9602], ["O", 0.9581, 0.0999, 0.7954], ["Be", 0.2658, 0.9706, 0.6656], ["O", 0.4724, 0.3605, 0.6931], ["N", 0.976, 0.4924, 0.9594], ["O", 0.4563, 0.2255, 0.902], ["Be", 0.4958, 0.2533, 0.6746], ["O", 0.7582, 0.1954, 0.8034], ["Nb", 0.0701, 0.928, 0.9309], ["O", 0.2713, 0.8711, 0.8505], ["O", 0.7913, 0.6716, 0.7922], ["Be", 0.0888, 0.6335, 0.7692], ["Be", 0.5877, 0.8795, 0.7405], ["O", 0.5794, 0.0442, 0.6471], ["Be", 0.0196, 0.0043, 0.7968], ["Nb", 0.9383, 0.7155, 0.8166], ["Nb", 0.402, 0.3746, 0.8232], ["O", 0.0552, 0.3388, 0.6995], ["O", 0.9379, 0.3035, 0.9155], ["O", 0.9249, 0.8496, 0.71], ["O", 0.6069, 0.9664, 0.8693], ["O", 0.7719, 0.4277, 0.7134], ["O", 0.1591, 0.9553, 0.6907], ["O", 0.589, 0.6581, 0.6936], ["O", 0.7304, 0.9792, 0.756], ["Nb", 0.1036, 0.9208, 0.7331], ["O", 0.2842, 0.9484, 0.7909], ["O", 0.7156, 0.9214, 0.9195], ["O", 0.8427, 0.6536, 0.65], ["O", 0.3817, 0.1672, 0.9597], ["O", 0.1562, 0.3751, 0.9607], ["O", 0.7898, 0.2608, 0.6834], ["Nb", 0.5538, 0.7245, 0.9384], ["Be", 0.8018, 0.9757, 0.9493], ["Be", 0.8915, 0.6553, 0.8868], ["O", 0.5083, 0.8443, 0.8075], ["O", 0.5645, 0.63, 0.9044], ["O", 0.3122, 0.0086, 0.7343], ["Be", 0.652, 0.9953, 0.902], ["O", 0.4685, 0.9768, 0.9603], ["Nb", 0.7254, 0.0739, 0.6716], ["O", 0.4987, 0.163, 0.7706], ["O", 0.5503, 0.1691, 0.7], ["O", 0.4371, 0.7595, 0.9113], ["Nb", 0.8362, 0.4702, 0.6739], ["Nb", 0.0456, 0.173, 0.6841], ["O", 0.0414, 0.6467, 0.8006], ["Be", 0.0449, 0.631, 0.7208], ["Nb", 0.487, 0.501, 0.7171], ["Nb", 0.304, 0.8114, 0.9361], ["O", 0.3696, 0.7026, 0.9615], ["N", 0.9979, 0.4849, 0.6532], ["Be", 0.7065, 0.5431, 0.7716], ["N", 0.3026, 0.4014, 0.747], ["Be", 0.7106, 0.2621, 0.7133], ["O", 0.1837, 0.0719, 0.9067], ["N", 0.1645, 0.8563, 0.9561], ["Be", 0.3889, 0.0028, 0.7651], ["Nb", 0.4234, 0.6799, 0.7829], ["O", 0.8321, 0.5174, 0.9042], ["Be", 0.6079, 0.7944, 0.683], ["Nb", 0.4964, 0.145, 0.9321], ["Nb", 0.4676, 0.9012, 0.8432], ["Nb", 0.3991, 0.5909, 0.8826], ["Nb", 0.8218, 0.4994, 0.9434], ["N", 0.4298, 0.5382, 0.8022], ["O", 0.1611, 0.6461, 0.9198], ["O", 0.7711, 0.2398, 0.7432], ["O", 0.317, 0.6403, 0.6475], ["O", 0.3993, 0.448, 0.8609], ["O", 0.1398, 0.1573, 0.7151], ["O", 0.2382, 0.4716, 0.9026], ["O", 0.9669, 0.6514, 0.6936], ["O", 0.817, 0.6459, 0.9617], ["O", 0.3705, 0.9633, 0.9107], ["Be", 0.8321, 0.4078, 0.7467], ["O", 0.5115, 0.5661, 0.9612], ["O", 0.5229, 0.7158, 0.7488], ["O", 0.1421, 0.8509, 0.6462], ["O", 0.5913, 0.9137, 0.7025], ["O", 0.868, 0.0621, 0.6972], ["O", 0.6568, 0.363, 0.6519], ["O", 0.6767, 0.8655, 0.6536], ["O", 0.3418, 0.892, 0.6801], ["O", 0.2321, 0.6138, 0.768], ["O", 0.0529, 0.9208, 0.8203], ["O", 0.3136, 0.513, 0.7009], ["Nb", 0.1695, 0.4662, 0.7362], ["O", 0.9602, 0.7897, 0.9057], ["Nb", 0.6277, 0.2641, 0.797], ["Nb", 0.9792, 0.8219, 0.6736], ["N", 0.083, 0.0099, 0.7644], ["O", 0.6647, 0.3221, 0.9577], ["O", 0.1634, 0.6096, 0.7057], ["O", 0.6627, 0.1307, 0.9173], ["O", 0.6924, 0.8417, 0.9673], ["Nb", 0.2743, 0.008, 0.8276], ["Be", 0.8075, 0.1914, 0.9322], ["Be", 0.3124, 0.1612, 0.8862], ["O", 0.3772, 0.6998, 0.8544], ["O", 0.8775, 0.153, 0.6456], ["O", 0.7531, 0.429, 0.774], ["O", 0.4846, 0.0769, 0.8283], ["N", 0.0371, 0.2924, 0.7569], ["N", 0.5645, 0.3674, 0.8191], ["Nb", 0.0957, 0.4456, 0.9314], ["O", 0.9656, 0.9815, 0.9571], ["O", 0.0884, 0.752, 0.7455], ["Nb", 0.1827, 0.5132, 0.6724], ["O", 0.8866, 0.6537, 0.8537], ["Nb", 0.1611, 0.2215, 0.7622], ["Nb", 0.4421, 0.981, 0.7112], ["Nb", 0.839, 0.1469, 0.7724], ["O", 0.6059, 0.5187, 0.7467], ["O", 0.168, 0.3331, 0.652], ["O", 0.9959, 0.5075, 0.7459], ["O", 0.9975, 0.994, 0.6527]]}, "definitions": "The barrier for holes is the channel's valence edge less the insulator's, and that for electrons is the insulator's conduction edge less the channel's. By our own rule, the glass's valence edge passes over one filled level for every 20 anions, which in oxides usually puts it 0.2 to 0.7 eV under the highest, and with nitrogen can put it further. Its conduction edge passes over up to as many empty levels that are spread over fewer than ten atoms.", "run_times": ["r²SCAN and HSE06 on the channel's crystal (4 atoms): 11 s on 16 vCPUs (Intel Xeon).", "melt, quench and vibrations of the glass with PET-MAD, 6 runs (112 atoms): 2,159 to 2,585 s each on 4 vCPUs (AMD EPYC).", "r²SCAN relaxation of the glass in the DFT code, 6 runs (112 atoms): 239 to 349 s each on 16 vCPUs (Intel Xeon).", "levels of the glass in the DFT code, once with HSE06 and twice with dielectric-dependent PBE0, 6 runs (112 atoms): 391 to 538 s each on 16 vCPUs (Intel Xeon).", "melt and quench of the insulator on the channel with PET-MAD, 10 runs (289 atoms): 562 to 2,590 s each on 16 vCPUs (AMD EPYC, Intel Xeon).", "r²SCAN relaxation of the stack in the DFT code, 10 runs (379 atoms): 465 to 917 s each on 16 vCPUs (Intel Xeon)."]}